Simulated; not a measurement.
{"material": "amorphous B₀.₆Ba₀.₄O₁.₃ on GaN", "family": "amorphous insulators on GaN and silicon carbide", "design": {"channel": "GaN", "host": "B", "guest": "Ba", "share": 0.4, "nitrogen": 0}, "what": "one periodic stack of amorphous B₀.₆Ba₀.₄O₁.₃ and GaN(0001), with two interfaces", "formula": "Ba20Ga120B30H18N120O74", "method": "Quenched from the melt with the learned potential PET-MAD, and partly relaxed in r²SCAN with the channel's inner planes held. The barriers use this stack's line-up, HSE06 edges for the channel, and dielectric-dependent PBE0 edges for the vibrating glass. The channel is two mirrored halves, whose backs are capped with hydrogen and face each other across a gap.", "check_against_measurements": {"summary": "Barriers for holes were compared with 18 photoemission values from three groups, mostly of simple oxides on GaN. A change of insulator within one group's values was 0.63 eV off, against 1.03 eV for predicting no change, but among the metal oxides alone it was hardly better than predicting no change. Barriers for electrons failed the same check (1.6 eV off, no better than no change), and oxynitrides, the interface's own dipole and the other properties are unchecked.", "properties": {"barrier for holes": {"bar": "missed, with an error in a change of 0.63 eV, where 0.5 was allowed and predicting no change gives 1.03", "least_change_taken_as_resolved": "0.65 eV"}}, "failed": {"barrier for electrons": "an error in a change of 1.63 eV, against a bar of 0.50 and 1.60 for predicting no change"}}, "known_limit": "Against 12 measured cases on GaN and SiC, ten of this method's conduction edges were within about 0.8 eV, as often high as low. MgO's was about 3 eV too low, and that of an oxide of Al and Ti 1.5 eV too high. So a change in the barrier for electrons between insulators was no better than predicting none.", "caveats": ["By our own rule, a cell is partly crystallised if its cations' strongest Bragg peak is over half a perfect crystal's. Glassy ones have 0.15 to 0.4 of it, and some lie between.", "The hybrid's gaps of these glasses can miss those of real films by about 2 eV either way. Silica's is 9.9 eV against a measured 8.9 (Afanas'ev and Stesmans, 2000), and MgO's barriers on GaN are 2.3 eV for holes and 0.1 for electrons, against a measured 1.2 and 2.8 (Supardan and colleagues, 2019)."], "quench_ps": 13.8, "partly_crystallised": false, "strongest_bragg_peak_of_the_cations": 0.193, "barriers_ev": {"electrons": 2.564, "holes": 1.217}, "r2scan_gap_at_one_k_point_ev": 1.79, "largest_force_left_ev_angstrom": 0.224, "structure_from_learned_potential": {"lattice_angstrom": [[9.567, 5.524, 0.0], [-9.567, 5.524, 0.0], [0.0, 0.0, 52.482]], "sites_fractional": [["Ga", 0.997, 0.4944, 0.5382], ["Ga", 0.1598, 0.8278, 0.5342], ["Ga", 0.9985, 0.9958, 0.5319], ["Ga", 0.1658, 0.3324, 0.5343], ["Ga", 0.3297, 0.6619, 0.5337], ["Ga", 0.3355, 0.1647, 0.5334], ["Ga", 0.4954, 0.4975, 0.5331], ["Ga", 0.6683, 0.8322, 0.5347], ["Ga", 0.4996, 0.9984, 0.5351], ["Ga", 0.6671, 0.3314, 0.5358], ["Ga", 0.8354, 0.666, 0.5354], ["Ga", 0.8356, 0.1643, 0.5341], ["N", 0.1618, 0.6613, 0.5233], ["N", 0.3301, 0.9934, 0.5223], ["N", 0.1679, 0.1653, 0.5229], ["N", 0.3305, 0.4974, 0.5204], ["N", 0.4993, 0.8315, 0.5238], ["N", 0.5012, 0.3333, 0.5221], ["N", 0.667, 0.6644, 0.5234], ["N", 0.832, 0.9971, 0.5204], ["N", 0.6678, 0.1646, 0.5228], ["N", 0.8323, 0.4972, 0.5237], ["N", 0.9975, 0.8301, 0.5212], ["N", 0.0001, 0.3323, 0.5229], ["Ga", 0.1651, 0.665, 0.4857], ["Ga", 0.3328, 0.9985, 0.4851], ["Ga", 0.1672, 0.1672, 0.485], ["Ga", 0.3329, 0.4996, 0.4843], ["Ga", 0.5002, 0.8334, 0.4855], ["Ga", 0.5009, 0.3337, 0.485], ["Ga", 0.6674, 0.6668, 0.4855], ["Ga", 0.8328, 0.9999, 0.4843], ["Ga", 0.6671, 0.1667, 0.4855], ["Ga", 0.8335, 0.4993, 0.4861], ["Ga", 0.9995, 0.8324, 0.4845], ["Ga", 0.0001, 0.3339, 0.4856], ["N", 0.0, 0.5, 0.4729], ["N", 0.1667, 0.8333, 0.4729], ["N", 0.0, 0.0, 0.4729], ["N", 0.1667, 0.3333, 0.4729], ["N", 0.3333, 0.6667, 0.4729], ["N", 0.3333, 0.1667, 0.4729], ["N", 0.5, 0.5, 0.4729], ["N", 0.6667, 0.8333, 0.4729], ["N", 0.5, 0.0, 0.4729], ["N", 0.6667, 0.3333, 0.4729], ["N", 0.8333, 0.6667, 0.4729], ["N", 0.8333, 0.1667, 0.4729], ["Ga", 0.0, 0.5, 0.4356], ["Ga", 0.1667, 0.8333, 0.4356], ["Ga", 0.0, 0.0, 0.4356], ["Ga", 0.1667, 0.3333, 0.4356], ["Ga", 0.3333, 0.6667, 0.4356], ["Ga", 0.3333, 0.1667, 0.4356], ["Ga", 0.5, 0.5, 0.4356], ["Ga", 0.6667, 0.8333, 0.4356], ["Ga", 0.5, 0.0, 0.4356], ["Ga", 0.6667, 0.3333, 0.4356], ["Ga", 0.8333, 0.6667, 0.4356], ["Ga", 0.8333, 0.1667, 0.4356], ["N", 0.1667, 0.6667, 0.4234], ["N", 0.3333, 1.0, 0.4234], ["N", 0.1667, 0.1667, 0.4234], ["N", 0.3333, 0.5, 0.4234], ["N", 0.5, 0.8333, 0.4234], ["N", 0.5, 0.3333, 0.4234], ["N", 0.6667, 0.6667, 0.4234], ["N", 0.8333, 1.0, 0.4234], ["N", 0.6667, 0.1667, 0.4234], ["N", 0.8333, 0.5, 0.4234], ["N", 0.0, 0.8333, 0.4234], ["N", 1.0, 0.3333, 0.4234], ["Ga", 0.1667, 0.6667, 0.3862], ["Ga", 0.3333, 1.0, 0.3862], ["Ga", 0.1667, 0.1667, 0.3862], ["Ga", 0.3333, 0.5, 0.3862], ["Ga", 0.5, 0.8333, 0.3862], ["Ga", 0.5, 0.3333, 0.3862], ["Ga", 0.6667, 0.6667, 0.3862], ["Ga", 0.8333, 1.0, 0.3862], ["Ga", 0.6667, 0.1667, 0.3862], ["Ga", 0.8333, 0.5, 0.3862], ["Ga", 0.0, 0.8333, 0.3862], ["Ga", 1.0, 0.3333, 0.3862], ["N", 0.0, 0.5, 0.374], ["N", 0.1667, 0.8333, 0.374], ["N", 0.0, 0.0, 0.374], ["N", 0.1667, 0.3333, 0.374], ["N", 0.3333, 0.6667, 0.374], ["N", 0.3333, 0.1667, 0.374], ["N", 0.5, 0.5, 0.374], ["N", 0.6667, 0.8333, 0.374], ["N", 0.5, 0.0, 0.374], ["N", 0.6667, 0.3333, 0.374], ["N", 0.8333, 0.6667, 0.374], ["N", 0.8333, 0.1667, 0.374], ["Ga", 0.0, 0.5, 0.3367], ["Ga", 0.1667, 0.8333, 0.3367], ["Ga", 0.0, 0.0, 0.3367], ["Ga", 0.1667, 0.3333, 0.3367], ["Ga", 0.3333, 0.6667, 0.3367], ["Ga", 0.3333, 0.1667, 0.3367], ["Ga", 0.5, 0.5, 0.3367], ["Ga", 0.6667, 0.8333, 0.3367], ["Ga", 0.5, 0.0, 0.3367], ["Ga", 0.6667, 0.3333, 0.3367], ["Ga", 0.8333, 0.6667, 0.3367], ["Ga", 0.8333, 0.1667, 0.3367], ["N", 0.1667, 0.6667, 0.3245], ["N", 0.3333, 1.0, 0.3245], ["N", 0.1667, 0.1667, 0.3245], ["N", 0.3333, 0.5, 0.3245], ["N", 0.5, 0.8333, 0.3245], ["N", 0.5, 0.3333, 0.3245], ["N", 0.6667, 0.6667, 0.3245], ["N", 0.8333, 1.0, 0.3245], ["N", 0.6667, 0.1667, 0.3245], ["N", 0.8333, 0.5, 0.3245], ["N", 0.0, 0.8333, 0.3245], ["N", 1.0, 0.3333, 0.3245], ["H", 0.3333, 1.0, 0.305], ["H", 0.1667, 0.1667, 0.305], ["H", 0.3333, 0.5, 0.305], ["H", 0.5, 0.8333, 0.305], ["H", 0.6667, 0.6667, 0.305], ["H", 0.6667, 0.1667, 0.305], ["H", 0.8333, 0.5, 0.305], ["H", 0.0, 0.8333, 0.305], ["H", 1.0, 0.3333, 0.305], ["Ga", 0.0009, 0.5027, 0.9999], ["Ga", 0.1676, 0.837, 0.0037], ["Ga", 0.0057, 0.9941, 0.9994], ["Ga", 0.1751, 0.332, 0.9978], ["Ga", 0.3298, 0.6694, 0.0008], ["Ga", 0.3361, 0.1713, 0.999], ["Ga", 0.5059, 0.5059, 0.0005], ["Ga", 0.6647, 0.837, 0.0003], ["Ga", 0.5039, 0.9996, 0.0006], ["Ga", 0.6706, 0.3307, 0.9997], ["Ga", 0.8284, 0.6633, 0.0014], ["Ga", 0.8352, 0.1705, 0.9983], ["N", 0.165, 0.6678, 0.0138], ["N", 0.3375, 0.0049, 0.0116], ["N", 0.1669, 0.164, 0.012], ["N", 0.3353, 0.5032, 0.0112], ["N", 0.4967, 0.8315, 0.0131], ["N", 0.5047, 0.3364, 0.0115], ["N", 0.6678, 0.6736, 0.0134], ["N", 0.8397, 0.0035, 0.0102], ["N", 0.6688, 0.165, 0.0129], ["N", 0.8341, 0.4986, 0.0124], ["N", 0.9969, 0.8281, 0.0135], ["N", 0.0075, 0.3367, 0.0102], ["Ga", 0.1663, 0.6661, 0.0503], ["Ga", 0.335, 0.0019, 0.0494], ["Ga", 0.1667, 0.1665, 0.0491], ["Ga", 0.3334, 0.5002, 0.049], ["Ga", 0.4996, 0.8329, 0.0498], ["Ga", 0.501, 0.3337, 0.049], ["Ga", 0.6666, 0.6678, 0.0499], ["Ga", 0.8346, 0.0009, 0.0485], ["Ga", 0.6674, 0.1667, 0.0495], ["Ga", 0.8335, 0.4996, 0.0495], ["Ga", 0.9988, 0.8327, 0.0502], ["Ga", 0.0014, 0.3337, 0.0484], ["N", 0.0, 0.5, 0.0617], ["N", 0.1667, 0.8333, 0.0617], ["N", 0.0, 0.0, 0.0617], ["N", 0.1667, 0.3333, 0.0617], ["N", 0.3333, 0.6667, 0.0617], ["N", 0.3333, 0.1667, 0.0617], ["N", 0.5, 0.5, 0.0617], ["N", 0.6667, 0.8333, 0.0617], ["N", 0.5, 0.0, 0.0617], ["N", 0.6667, 0.3333, 0.0617], ["N", 0.8333, 0.6667, 0.0617], ["N", 0.8333, 0.1667, 0.0617], ["Ga", 0.0, 0.5, 0.099], ["Ga", 0.1667, 0.8333, 0.099], ["Ga", 0.0, 0.0, 0.099], ["Ga", 0.1667, 0.3333, 0.099], ["Ga", 0.3333, 0.6667, 0.099], ["Ga", 0.3333, 0.1667, 0.099], ["Ga", 0.5, 0.5, 0.099], ["Ga", 0.6667, 0.8333, 0.099], ["Ga", 0.5, 0.0, 0.099], ["Ga", 0.6667, 0.3333, 0.099], ["Ga", 0.8333, 0.6667, 0.099], ["Ga", 0.8333, 0.1667, 0.099], ["N", 0.1667, 0.6667, 0.1112], ["N", 0.3333, 1.0, 0.1112], ["N", 0.1667, 0.1667, 0.1112], ["N", 0.3333, 0.5, 0.1112], ["N", 0.5, 0.8333, 0.1112], ["N", 0.5, 0.3333, 0.1112], ["N", 0.6667, 0.6667, 0.1112], ["N", 0.8333, 1.0, 0.1112], ["N", 0.6667, 0.1667, 0.1112], ["N", 0.8333, 0.5, 0.1112], ["N", 0.0, 0.8333, 0.1112], ["N", 1.0, 0.3333, 0.1112], ["Ga", 0.1667, 0.6667, 0.1485], ["Ga", 0.3333, 1.0, 0.1485], ["Ga", 0.1667, 0.1667, 0.1485], ["Ga", 0.3333, 0.5, 0.1485], ["Ga", 0.5, 0.8333, 0.1485], ["Ga", 0.5, 0.3333, 0.1485], ["Ga", 0.6667, 0.6667, 0.1485], ["Ga", 0.8333, 1.0, 0.1485], ["Ga", 0.6667, 0.1667, 0.1485], ["Ga", 0.8333, 0.5, 0.1485], ["Ga", 0.0, 0.8333, 0.1485], ["Ga", 1.0, 0.3333, 0.1485], ["N", 0.0, 0.5, 0.1607], ["N", 0.1667, 0.8333, 0.1607], ["N", 0.0, 0.0, 0.1607], ["N", 0.1667, 0.3333, 0.1607], ["N", 0.3333, 0.6667, 0.1607], ["N", 0.3333, 0.1667, 0.1607], ["N", 0.5, 0.5, 0.1607], ["N", 0.6667, 0.8333, 0.1607], ["N", 0.5, 0.0, 0.1607], ["N", 0.6667, 0.3333, 0.1607], ["N", 0.8333, 0.6667, 0.1607], ["N", 0.8333, 0.1667, 0.1607], ["Ga", 0.0, 0.5, 0.1979], ["Ga", 0.1667, 0.8333, 0.1979], ["Ga", 0.0, 0.0, 0.1979], ["Ga", 0.1667, 0.3333, 0.1979], ["Ga", 0.3333, 0.6667, 0.1979], ["Ga", 0.3333, 0.1667, 0.1979], ["Ga", 0.5, 0.5, 0.1979], ["Ga", 0.6667, 0.8333, 0.1979], ["Ga", 0.5, 0.0, 0.1979], ["Ga", 0.6667, 0.3333, 0.1979], ["Ga", 0.8333, 0.6667, 0.1979], ["Ga", 0.8333, 0.1667, 0.1979], ["N", 0.1667, 0.6667, 0.2101], ["N", 0.3333, 1.0, 0.2101], ["N", 0.1667, 0.1667, 0.2101], ["N", 0.3333, 0.5, 0.2101], ["N", 0.5, 0.8333, 0.2101], ["N", 0.5, 0.3333, 0.2101], ["N", 0.6667, 0.6667, 0.2101], ["N", 0.8333, 1.0, 0.2101], ["N", 0.6667, 0.1667, 0.2101], ["N", 0.8333, 0.5, 0.2101], ["N", 0.0, 0.8333, 0.2101], ["N", 1.0, 0.3333, 0.2101], ["H", 0.3333, 1.0, 0.2296], ["H", 0.1667, 0.1667, 0.2296], ["H", 0.3333, 0.5, 0.2296], ["H", 0.5, 0.8333, 0.2296], ["H", 0.6667, 0.6667, 0.2296], ["H", 0.6667, 0.1667, 0.2296], ["H", 0.8333, 0.5, 0.2296], ["H", 0.0, 0.8333, 0.2296], ["H", 1.0, 0.3333, 0.2296], ["B", 0.8049, 0.0057, 0.6823], ["Ba", 0.7856, 0.1335, 0.8346], ["O", 0.5497, 0.1252, 0.6369], ["O", 0.9208, 0.6097, 0.6818], ["B", 0.9269, 0.2442, 0.6995], ["B", 0.6205, 0.5642, 0.8795], ["O", 0.2809, 0.9688, 0.8569], ["O", 0.1533, 0.8147, 0.9665], ["O", 0.2092, 0.3668, 0.5693], ["O", 0.4563, 0.5082, 0.5676], ["Ba", 0.4138, 0.5998, 0.9293], ["O", 0.511, 0.7401, 0.6217], ["O", 0.0237, 0.8164, 0.9295], ["O", 0.693, 0.9349, 0.6967], ["Ba", 0.2197, 0.2906, 0.8831], ["Ba", 0.4815, 0.1138, 0.9269], ["Ba", 0.0947, 0.4166, 0.6488], ["O", 0.274, 0.3778, 0.6796], ["O", 0.3216, 0.2937, 0.9263], ["Ba", 0.2879, 0.7934, 0.6075], ["O", 0.1884, 0.2492, 0.7608], ["O", 0.0144, 0.0217, 0.886], ["O", 0.4528, 0.5632, 0.6534], ["O", 0.9298, 0.1215, 0.6905], ["B", 0.669, 0.6168, 0.9548], ["Ba", 0.7506, 0.3882, 0.6501], ["O", 0.8613, 0.6791, 0.5705], ["B", 0.4535, 0.1695, 0.6336], ["B", 0.5325, 0.2551, 0.7004], ["B", 0.9028, 0.6307, 0.7902], ["B", 0.1775, 0.7241, 0.7265], ["O", 0.2067, 0.5267, 0.8935], ["O", 0.6156, 0.2837, 0.5698], ["B", 0.0336, 0.4341, 0.7891], ["Ba", 0.7147, 0.6951, 0.6863], ["B", 0.062, 0.8613, 0.9529], ["O", 0.4346, 0.1313, 0.6978], ["B", 0.4313, 0.6699, 0.6418], ["O", 0.7357, 0.0081, 0.7792], ["O", 0.4954, 0.9498, 0.7932], ["O", 0.8276, 0.5408, 0.774], ["O", 0.3181, 0.6198, 0.5683], ["O", 0.5389, 0.5408, 0.9662], ["Ba", 0.7003, 0.074, 0.6089], ["B", 0.4934, 0.1591, 0.5708], ["O", 0.6763, 0.6521, 0.93], ["O", 0.0075, 0.7829, 0.607], ["O", 0.9943, 0.1441, 0.6345], ["O", 0.9689, 0.988, 0.5673], ["B", 0.9911, 0.7523, 0.581], ["O", 0.4911, 0.5192, 0.8807], ["O", 0.9126, 0.8246, 0.7183], ["O", 0.1023, 0.5156, 0.771], ["O", 0.2833, 0.6898, 0.9661], ["O", 0.6984, 0.3195, 0.9654], ["B", 0.8468, 0.994, 0.5686], ["B", 0.0389, 0.7207, 0.6814], ["O", 0.4983, 0.3112, 0.6325], ["B", 0.3259, 0.4994, 0.5695], ["O", 0.7496, 0.6055, 0.8779], ["O", 0.1507, 0.8357, 0.6783], ["O", 0.3049, 0.8169, 0.7354], ["B", 0.9729, 0.4471, 0.5972], ["B", 0.157, 0.6835, 0.9645], ["Ba", 0.8459, 0.932, 0.9268], ["O", 0.093, 0.9519, 0.7485], ["Ba", 0.8824, 0.4655, 0.7281], ["B", 0.9467, 0.0562, 0.8675], ["O", 0.9645, 0.3506, 0.8066], ["B", 0.1227, 0.5683, 0.8877], ["O", 0.8618, 0.9588, 0.85], ["B", 0.2461, 0.1932, 0.7733], ["B", 0.9269, 0.7874, 0.627], ["O", 0.7173, 0.8752, 0.5693], ["B", 0.7637, 0.2564, 0.9519], ["Ba", 0.9198, 0.0413, 0.7439], ["O", 0.3052, 0.1428, 0.7862], ["O", 0.5547, 0.8957, 0.9277], ["Ba", 0.1762, 0.1355, 0.5993], ["O", 0.8732, 0.3425, 0.6127], ["O", 0.8566, 0.1239, 0.5679], ["O", 0.543, 0.0876, 0.8613], ["O", 0.032, 0.9533, 0.9656], ["O", 0.9848, 0.9281, 0.6354], ["O", 0.7511, 0.2605, 0.9264], ["O", 0.4512, 0.5931, 0.6983], ["B", 0.9297, 0.0129, 0.6425], ["O", 0.9835, 0.7247, 0.8057], ["O", 0.056, 0.7324, 0.7334], ["Ba", 0.5951, 0.5561, 0.6086], ["O", 0.3659, 0.1542, 0.5682], ["O", 0.494, 0.032, 0.5706], ["O", 0.5183, 0.9882, 0.9658], ["O", 0.227, 0.3308, 0.9643], ["O", 0.3242, 0.6842, 0.6514], ["O", 0.8118, 0.9511, 0.6582], ["Ba", 0.244, 0.4676, 0.7317], ["B", 0.021, 0.8411, 0.7331], ["O", 0.6415, 0.8546, 0.9658], ["O", 0.9494, 0.4452, 0.5711], ["Ba", 0.419, 0.8543, 0.6905], ["O", 0.0904, 0.549, 0.6089], ["O", 0.1185, 0.806, 0.5688], ["O", 0.3118, 0.0727, 0.6322], ["O", 0.831, 0.1939, 0.9637], ["O", 0.1518, 0.6149, 0.7111], ["O", 0.9724, 0.192, 0.8666], ["Ba", 0.2366, 0.8821, 0.7788], ["B", 0.4122, 0.0267, 0.8584], ["O", 0.0318, 0.5631, 0.965], ["Ba", 0.8524, 0.5433, 0.9238], ["B", 0.6121, 0.9752, 0.7849], ["B", 0.5705, 0.9125, 0.953], ["O", 0.3397, 0.1868, 0.9641], ["O", 0.7929, 0.65, 0.967], ["Ba", 0.9923, 0.8126, 0.8574], ["Ba", 0.2083, 0.1036, 0.674], ["B", 0.3881, 0.5074, 0.6781], ["O", 0.0376, 0.6095, 0.8832], ["B", 0.2947, 0.2699, 0.9515], ["O", 0.883, 0.3091, 0.6834], ["O", 0.8147, 0.6805, 0.6371], ["O", 0.6319, 0.3797, 0.7015], ["O", 0.9738, 0.2839, 0.7236]]}, "structure_after_r2scan": {"lattice_angstrom": [[9.567, 5.524, 0.0], [-9.567, 5.524, 0.0], [0.0, 0.0, 52.482]], "sites_fractional": [["Ga", 0.999, 0.4966, 0.5384], ["Ga", 0.1611, 0.8306, 0.5347], ["Ga", 0.9989, 0.9975, 0.5325], ["Ga", 0.1668, 0.3356, 0.5335], ["Ga", 0.3331, 0.6648, 0.5342], ["Ga", 0.3359, 0.1653, 0.5335], ["Ga", 0.4976, 0.4964, 0.5337], ["Ga", 0.6689, 0.8329, 0.5349], ["Ga", 0.5, 0.9993, 0.5353], ["Ga", 0.6677, 0.3316, 0.5357], ["Ga", 0.837, 0.6677, 0.5358], ["Ga", 0.835, 0.1643, 0.5341], ["N", 0.1646, 0.6638, 0.5238], ["N", 0.3312, 0.9948, 0.5223], ["N", 0.1688, 0.167, 0.5231], ["N", 0.3339, 0.5, 0.5205], ["N", 0.5012, 0.8336, 0.5237], ["N", 0.5021, 0.333, 0.522], ["N", 0.6675, 0.6647, 0.5236], ["N", 0.8324, 0.9977, 0.5206], ["N", 0.6679, 0.1648, 0.5227], ["N", 0.8336, 0.4985, 0.524], ["N", 0.9985, 0.8321, 0.5213], ["N", 0.9992, 0.3331, 0.5229], ["Ga", 0.1656, 0.6655, 0.486], ["Ga", 0.3329, 0.9987, 0.4852], ["Ga", 0.1673, 0.1672, 0.4851], ["Ga", 0.3336, 0.5002, 0.4844], ["Ga", 0.5004, 0.8338, 0.4856], ["Ga", 0.5009, 0.3338, 0.4851], ["Ga", 0.6675, 0.6668, 0.4857], ["Ga", 0.8329, 0.9999, 0.4844], ["Ga", 0.6669, 0.1666, 0.4855], ["Ga", 0.8336, 0.4997, 0.4862], ["Ga", 0.9996, 0.8328, 0.4847], ["Ga", 0.9997, 0.334, 0.4856], ["N", 0.0, 0.5, 0.4729], ["N", 0.1667, 0.8333, 0.4729], ["N", 0.0, 0.0, 0.4729], ["N", 0.1667, 0.3333, 0.4729], ["N", 0.3333, 0.6667, 0.4729], ["N", 0.3333, 0.1667, 0.4729], ["N", 0.5, 0.5, 0.4729], ["N", 0.6667, 0.8333, 0.4729], ["N", 0.5, 0.0, 0.4729], ["N", 0.6667, 0.3333, 0.4729], ["N", 0.8333, 0.6667, 0.4729], ["N", 0.8333, 0.1667, 0.4729], ["Ga", 0.0, 0.5, 0.4356], ["Ga", 0.1667, 0.8333, 0.4356], ["Ga", 0.0, 0.0, 0.4356], ["Ga", 0.1667, 0.3333, 0.4356], ["Ga", 0.3333, 0.6667, 0.4356], ["Ga", 0.3333, 0.1667, 0.4356], ["Ga", 0.5, 0.5, 0.4356], ["Ga", 0.6667, 0.8333, 0.4356], ["Ga", 0.5, 0.0, 0.4356], ["Ga", 0.6667, 0.3333, 0.4356], ["Ga", 0.8333, 0.6667, 0.4356], ["Ga", 0.8333, 0.1667, 0.4356], ["N", 0.1667, 0.6667, 0.4234], ["N", 0.3333, 1.0, 0.4234], ["N", 0.1667, 0.1667, 0.4234], ["N", 0.3333, 0.5, 0.4234], ["N", 0.5, 0.8333, 0.4234], ["N", 0.5, 0.3333, 0.4234], ["N", 0.6667, 0.6667, 0.4234], ["N", 0.8333, 1.0, 0.4234], ["N", 0.6667, 0.1667, 0.4234], ["N", 0.8333, 0.5, 0.4234], ["N", 0.0, 0.8333, 0.4234], ["N", 1.0, 0.3333, 0.4234], ["Ga", 0.1667, 0.6667, 0.3862], ["Ga", 0.3333, 1.0, 0.3862], ["Ga", 0.1667, 0.1667, 0.3862], ["Ga", 0.3333, 0.5, 0.3862], ["Ga", 0.5, 0.8333, 0.3862], ["Ga", 0.5, 0.3333, 0.3862], ["Ga", 0.6667, 0.6667, 0.3862], ["Ga", 0.8333, 1.0, 0.3862], ["Ga", 0.6667, 0.1667, 0.3862], ["Ga", 0.8333, 0.5, 0.3862], ["Ga", 0.0, 0.8333, 0.3862], ["Ga", 1.0, 0.3333, 0.3862], ["N", 0.0, 0.5, 0.374], ["N", 0.1667, 0.8333, 0.374], ["N", 0.0, 0.0, 0.374], ["N", 0.1667, 0.3333, 0.374], ["N", 0.3333, 0.6667, 0.374], ["N", 0.3333, 0.1667, 0.374], ["N", 0.5, 0.5, 0.374], ["N", 0.6667, 0.8333, 0.374], ["N", 0.5, 0.0, 0.374], ["N", 0.6667, 0.3333, 0.374], ["N", 0.8333, 0.6667, 0.374], ["N", 0.8333, 0.1667, 0.374], ["Ga", 0.0, 0.5, 0.3367], ["Ga", 0.1667, 0.8333, 0.3367], ["Ga", 0.0, 0.0, 0.3367], ["Ga", 0.1667, 0.3333, 0.3367], ["Ga", 0.3333, 0.6667, 0.3367], ["Ga", 0.3333, 0.1667, 0.3367], ["Ga", 0.5, 0.5, 0.3367], ["Ga", 0.6667, 0.8333, 0.3367], ["Ga", 0.5, 0.0, 0.3367], ["Ga", 0.6667, 0.3333, 0.3367], ["Ga", 0.8333, 0.6667, 0.3367], ["Ga", 0.8333, 0.1667, 0.3367], ["N", 0.1667, 0.6667, 0.3245], ["N", 0.3333, 1.0, 0.3245], ["N", 0.1667, 0.1667, 0.3245], ["N", 0.3333, 0.5, 0.3245], ["N", 0.5, 0.8333, 0.3245], ["N", 0.5, 0.3333, 0.3245], ["N", 0.6667, 0.6667, 0.3245], ["N", 0.8333, 1.0, 0.3245], ["N", 0.6667, 0.1667, 0.3245], ["N", 0.8333, 0.5, 0.3245], ["N", 0.0, 0.8333, 0.3245], ["N", 1.0, 0.3333, 0.3245], ["H", 0.3333, 1.0, 0.305], ["H", 0.1667, 0.1667, 0.305], ["H", 0.3333, 0.5, 0.305], ["H", 0.5, 0.8333, 0.305], ["H", 0.6667, 0.6667, 0.305], ["H", 0.6667, 0.1667, 0.305], ["H", 0.8333, 0.5, 0.305], ["H", 0.0, 0.8333, 0.305], ["H", 1.0, 0.3333, 0.305], ["Ga", 0.9994, 0.502, 0.9999], ["Ga", 0.1666, 0.8366, 0.0034], ["Ga", 0.0046, 0.9935, 0.9993], ["Ga", 0.1735, 0.331, 0.9977], ["Ga", 0.3287, 0.6689, 0.0007], ["Ga", 0.3351, 0.1711, 0.9984], ["Ga", 0.5045, 0.5048, 0.0004], ["Ga", 0.6633, 0.8361, 0.0003], ["Ga", 0.5029, 0.999, 0.0003], ["Ga", 0.6701, 0.3302, 0.9995], ["Ga", 0.8266, 0.6624, 0.0012], ["Ga", 0.8341, 0.1696, 0.9983], ["N", 0.1642, 0.6677, 0.0138], ["N", 0.3365, 0.0045, 0.0114], ["N", 0.1662, 0.1633, 0.0119], ["N", 0.3342, 0.5026, 0.0112], ["N", 0.4956, 0.8311, 0.0131], ["N", 0.5039, 0.3356, 0.0114], ["N", 0.6666, 0.6727, 0.0134], ["N", 0.8386, 0.0026, 0.0103], ["N", 0.6679, 0.1643, 0.0128], ["N", 0.8332, 0.4985, 0.0124], ["N", 0.996, 0.8273, 0.0133], ["N", 0.0062, 0.3362, 0.0101], ["Ga", 0.1662, 0.6661, 0.0503], ["Ga", 0.335, 0.002, 0.0492], ["Ga", 0.1666, 0.1664, 0.049], ["Ga", 0.3332, 0.5002, 0.0489], ["Ga", 0.4994, 0.8329, 0.0498], ["Ga", 0.5009, 0.3335, 0.0488], ["Ga", 0.6665, 0.6677, 0.0498], ["Ga", 0.8345, 0.0008, 0.0485], ["Ga", 0.6672, 0.1666, 0.0494], ["Ga", 0.8333, 0.4996, 0.0494], ["Ga", 0.9986, 0.8325, 0.0501], ["Ga", 0.0013, 0.3336, 0.0483], ["N", 0.0, 0.5, 0.0617], ["N", 0.1667, 0.8333, 0.0617], ["N", 0.0, 0.0, 0.0617], ["N", 0.1667, 0.3333, 0.0617], ["N", 0.3333, 0.6667, 0.0617], ["N", 0.3333, 0.1667, 0.0617], ["N", 0.5, 0.5, 0.0617], ["N", 0.6667, 0.8333, 0.0617], ["N", 0.5, 0.0, 0.0617], ["N", 0.6667, 0.3333, 0.0617], ["N", 0.8333, 0.6667, 0.0617], ["N", 0.8333, 0.1667, 0.0617], ["Ga", 0.0, 0.5, 0.099], ["Ga", 0.1667, 0.8333, 0.099], ["Ga", 0.0, 0.0, 0.099], ["Ga", 0.1667, 0.3333, 0.099], ["Ga", 0.3333, 0.6667, 0.099], ["Ga", 0.3333, 0.1667, 0.099], ["Ga", 0.5, 0.5, 0.099], ["Ga", 0.6667, 0.8333, 0.099], ["Ga", 0.5, 0.0, 0.099], ["Ga", 0.6667, 0.3333, 0.099], ["Ga", 0.8333, 0.6667, 0.099], ["Ga", 0.8333, 0.1667, 0.099], ["N", 0.1667, 0.6667, 0.1112], ["N", 0.3333, 1.0, 0.1112], ["N", 0.1667, 0.1667, 0.1112], ["N", 0.3333, 0.5, 0.1112], ["N", 0.5, 0.8333, 0.1112], ["N", 0.5, 0.3333, 0.1112], ["N", 0.6667, 0.6667, 0.1112], ["N", 0.8333, 1.0, 0.1112], ["N", 0.6667, 0.1667, 0.1112], ["N", 0.8333, 0.5, 0.1112], ["N", 0.0, 0.8333, 0.1112], ["N", 1.0, 0.3333, 0.1112], ["Ga", 0.1667, 0.6667, 0.1485], ["Ga", 0.3333, 1.0, 0.1485], ["Ga", 0.1667, 0.1667, 0.1485], ["Ga", 0.3333, 0.5, 0.1485], ["Ga", 0.5, 0.8333, 0.1485], ["Ga", 0.5, 0.3333, 0.1485], ["Ga", 0.6667, 0.6667, 0.1485], ["Ga", 0.8333, 1.0, 0.1485], ["Ga", 0.6667, 0.1667, 0.1485], ["Ga", 0.8333, 0.5, 0.1485], ["Ga", 0.0, 0.8333, 0.1485], ["Ga", 1.0, 0.3333, 0.1485], ["N", 0.0, 0.5, 0.1607], ["N", 0.1667, 0.8333, 0.1607], ["N", 0.0, 0.0, 0.1607], ["N", 0.1667, 0.3333, 0.1607], ["N", 0.3333, 0.6667, 0.1607], ["N", 0.3333, 0.1667, 0.1607], ["N", 0.5, 0.5, 0.1607], ["N", 0.6667, 0.8333, 0.1607], ["N", 0.5, 0.0, 0.1607], ["N", 0.6667, 0.3333, 0.1607], ["N", 0.8333, 0.6667, 0.1607], ["N", 0.8333, 0.1667, 0.1607], ["Ga", 0.0, 0.5, 0.1979], ["Ga", 0.1667, 0.8333, 0.1979], ["Ga", 0.0, 0.0, 0.1979], ["Ga", 0.1667, 0.3333, 0.1979], ["Ga", 0.3333, 0.6667, 0.1979], ["Ga", 0.3333, 0.1667, 0.1979], ["Ga", 0.5, 0.5, 0.1979], ["Ga", 0.6667, 0.8333, 0.1979], ["Ga", 0.5, 0.0, 0.1979], ["Ga", 0.6667, 0.3333, 0.1979], ["Ga", 0.8333, 0.6667, 0.1979], ["Ga", 0.8333, 0.1667, 0.1979], ["N", 0.1667, 0.6667, 0.2101], ["N", 0.3333, 1.0, 0.2101], ["N", 0.1667, 0.1667, 0.2101], ["N", 0.3333, 0.5, 0.2101], ["N", 0.5, 0.8333, 0.2101], ["N", 0.5, 0.3333, 0.2101], ["N", 0.6667, 0.6667, 0.2101], ["N", 0.8333, 1.0, 0.2101], ["N", 0.6667, 0.1667, 0.2101], ["N", 0.8333, 0.5, 0.2101], ["N", 0.0, 0.8333, 0.2101], ["N", 1.0, 0.3333, 0.2101], ["H", 0.3333, 1.0, 0.2296], ["H", 0.1667, 0.1667, 0.2296], ["H", 0.3333, 0.5, 0.2296], ["H", 0.5, 0.8333, 0.2296], ["H", 0.6667, 0.6667, 0.2296], ["H", 0.6667, 0.1667, 0.2296], ["H", 0.8333, 0.5, 0.2296], ["H", 0.0, 0.8333, 0.2296], ["H", 1.0, 0.3333, 0.2296], ["B", 0.844, 0.0747, 0.6837], ["Ba", 0.7562, 0.1175, 0.8336], ["O", 0.577, 0.2116, 0.6318], ["O", 0.9661, 0.6942, 0.6806], ["B", 0.947, 0.3145, 0.7002], ["B", 0.6039, 0.5448, 0.8807], ["O", 0.2454, 0.9559, 0.8448], ["O", 0.1499, 0.8128, 0.9663], ["O", 0.2061, 0.379, 0.5681], ["O", 0.4542, 0.4917, 0.5684], ["Ba", 0.404, 0.5872, 0.9288], ["O", 0.5189, 0.8248, 0.6259], ["O", 0.0201, 0.8137, 0.9293], ["O", 0.7276, 0.0067, 0.6971], ["Ba", 0.2047, 0.276, 0.8813], ["Ba", 0.4759, 0.0991, 0.9247], ["Ba", 0.1176, 0.4675, 0.6506], ["O", 0.2996, 0.4569, 0.6842], ["O", 0.3026, 0.2821, 0.9254], ["Ba", 0.2892, 0.8493, 0.6107], ["O", 0.1935, 0.3012, 0.7622], ["O", 0.9937, 0.0116, 0.8842], ["O", 0.4638, 0.6424, 0.6564], ["O", 0.961, 0.1987, 0.691], ["B", 0.6646, 0.6126, 0.9545], ["Ba", 0.7779, 0.4636, 0.6459], ["O", 0.8659, 0.6912, 0.5706], ["B", 0.4742, 0.2481, 0.6319], ["B", 0.5763, 0.3447, 0.6985], ["B", 0.894, 0.6579, 0.7895], ["B", 0.2025, 0.8054, 0.7348], ["O", 0.1925, 0.5114, 0.893], ["O", 0.6196, 0.2801, 0.5695], ["B", 0.9941, 0.3988, 0.7841], ["Ba", 0.7385, 0.759, 0.6889], ["B", 0.0585, 0.8589, 0.9527], ["O", 0.4844, 0.2178, 0.6986], ["B", 0.4407, 0.7506, 0.6462], ["O", 0.6676, 0.9667, 0.7696], ["O", 0.5045, 0.9888, 0.8002], ["O", 0.8144, 0.5779, 0.7726], ["O", 0.3461, 0.6319, 0.5687], ["O", 0.535, 0.5362, 0.966], ["Ba", 0.7046, 0.1178, 0.6093], ["B", 0.4933, 0.1598, 0.5708], ["O", 0.6714, 0.6458, 0.9295], ["O", 0.0078, 0.8075, 0.607], ["O", 0.064, 0.1983, 0.6411], ["O", 0.9693, 0.9979, 0.5676], ["B", 0.9948, 0.771, 0.5811], ["O", 0.4763, 0.5074, 0.8824], ["O", 0.9259, 0.8788, 0.7234], ["O", 0.0724, 0.514, 0.7734], ["O", 0.2805, 0.6881, 0.9661], ["O", 0.7015, 0.32, 0.9654], ["B", 0.8427, 0.9944, 0.5693], ["B", 0.08, 0.8085, 0.6826], ["O", 0.5105, 0.3875, 0.6334], ["B", 0.3333, 0.502, 0.569], ["O", 0.7305, 0.5774, 0.8782], ["O", 0.1896, 0.927, 0.6828], ["O", 0.3262, 0.9048, 0.744], ["B", 0.997, 0.4783, 0.5978], ["B", 0.1544, 0.6818, 0.9643], ["Ba", 0.8406, 0.927, 0.927], ["O", 0.0709, 0.9967, 0.7594], ["Ba", 0.909, 0.5417, 0.7274], ["B", 0.9234, 0.0456, 0.8659], ["O", 0.9134, 0.2813, 0.7943], ["B", 0.1123, 0.5577, 0.8872], ["O", 0.8291, 0.9441, 0.8498], ["B", 0.2387, 0.2492, 0.7786], ["B", 0.92, 0.8278, 0.6235], ["O", 0.7164, 0.8703, 0.5697], ["B", 0.7587, 0.2493, 0.9519], ["Ba", 0.9148, 0.0984, 0.7465], ["O", 0.2878, 0.2055, 0.7955], ["O", 0.5473, 0.8871, 0.9277], ["Ba", 0.1856, 0.1734, 0.5983], ["O", 0.9048, 0.375, 0.6145], ["O", 0.8434, 0.1203, 0.5683], ["O", 0.4724, 0.0668, 0.8692], ["O", 0.0273, 0.95, 0.9654], ["O", 0.962, 0.971, 0.6251], ["O", 0.7421, 0.2491, 0.9264], ["O", 0.4739, 0.6775, 0.7015], ["B", 0.9644, 0.065, 0.6432], ["O", 0.9739, 0.7391, 0.8068], ["O", 0.0748, 0.8002, 0.7417], ["Ba", 0.585, 0.6373, 0.6094], ["O", 0.3676, 0.1581, 0.5684], ["O", 0.4899, 0.0306, 0.5708], ["O", 0.516, 0.9852, 0.9656], ["O", 0.2211, 0.3277, 0.9641], ["O", 0.333, 0.7605, 0.6563], ["O", 0.8614, 0.0084, 0.6619], ["Ba", 0.2579, 0.526, 0.7349], ["B", 0.0232, 0.8972, 0.7413], ["O", 0.6374, 0.8495, 0.9658], ["O", 0.9661, 0.4633, 0.5719], ["Ba", 0.4425, 0.9193, 0.6989], ["O", 0.1112, 0.5909, 0.6085], ["O", 0.1227, 0.8224, 0.5692], ["O", 0.3339, 0.1427, 0.6319], ["O", 0.8261, 0.1868, 0.9637], ["O", 0.1875, 0.7009, 0.7188], ["O", 0.9546, 0.183, 0.8637], ["Ba", 0.2361, 0.9481, 0.7884], ["B", 0.3602, 0.0105, 0.8566], ["O", 0.0292, 0.5615, 0.965], ["Ba", 0.8464, 0.5352, 0.9242], ["B", 0.5791, 0.9745, 0.7835], ["B", 0.5654, 0.9065, 0.953], ["O", 0.335, 0.1847, 0.9635], ["O", 0.7896, 0.6482, 0.9668], ["Ba", 0.959, 0.7944, 0.8566], ["Ba", 0.2542, 0.1966, 0.675], ["B", 0.4088, 0.5892, 0.6818], ["O", 0.0313, 0.6043, 0.8828], ["B", 0.2847, 0.2632, 0.9509], ["O", 0.9064, 0.3806, 0.6836], ["O", 0.8126, 0.7273, 0.6359], ["O", 0.6677, 0.4728, 0.6975], ["O", 0.9861, 0.3509, 0.7247]]}, "definitions": "The barrier for holes is the channel's valence edge less the insulator's, and that for electrons is the insulator's conduction edge less the channel's. By our own rule, the glass's valence edge passes over one filled level for every 20 anions, which in oxides usually puts it 0.2 to 0.7 eV under the highest, and with nitrogen can put it further. Its conduction edge passes over up to as many empty levels that are spread over fewer than ten atoms.", "run_times": ["r²SCAN and HSE06 on the channel's crystal (4 atoms): 11 s on 16 vCPUs (Intel Xeon).", "melt, quench and vibrations of the glass with PET-MAD, 6 runs (115 atoms): 2,493 to 4,988 s each on 4 vCPUs (AMD EPYC).", "r²SCAN relaxation of the glass in the DFT code, 6 runs (115 atoms): 607 to 1,363 s each on 16 vCPUs (Intel Xeon).", "levels of the glass in the DFT code, once with HSE06 and twice with dielectric-dependent PBE0, 6 runs (115 atoms): 420 to 1,497 s each on 16 vCPUs (Intel Xeon).", "melt and quench of the insulator on the channel with PET-MAD, 10 runs (292 atoms): 1,234 to 1,642 s each on 16 vCPUs (AMD EPYC).", "r²SCAN relaxation of the stack in the DFT code, 10 runs (382 atoms): 577 to 1,642 s each on 16 vCPUs (Intel Xeon)."]}